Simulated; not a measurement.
{"formula": "RbNa2PbF8", "space_group": "P2/m", "property": "magnetic ordering temperature, exchange couplings and magnons", "method": {"name": "r²SCAN linear response, with a classical Monte Carlo", "program": "The DFT code and UppASD 6.0.2", "known_error": "Our tests had too few crystals with such spins to give its error."}, "notes": ["The spins are turned slightly, with all the electrons free to relax, and the energy is mapped on E = −Σ J e·e over pairs of unit vectors, so a positive J favours parallel spins.", "The response is on a k-mesh of 48 points, with 252 empty bands and a smearing of 0.05 eV.", "The Curie–Weiss temperature is much rougher than an ordering temperature, and can have the wrong sign where couplings compete.", "With the same couplings, quantum spins S would have mean-field and Curie–Weiss temperatures (S + 1)/S times as large as these classical ones.", "An element's sites are numbered as they come in the structure.", "The values leave out spin–orbit coupling.", "The remaining notes are on the crystal's structure and ground state.", "Where the moments lie on non-metals, the gap in r²SCAN can be far narrower than a hybrid functional's.", "r²SCAN can choose the wrong magnetic order, or give one to a crystal that really has none."], "caution": "Some of these results are doubtful; see the notes after them.", "structure": {"cell": {"a": 5.051, "b": 7.876, "c": 5.069, "beta": 90.63}, "sites": [["Rb", "1a", 0, 0, 0], ["Na", "2l", 0.5, 0.2764, 0.5], ["Pb", "1b", 0, 0.5, 0], ["F", "2m", 0.4682, 0, 0.3099], ["F", "2n", 0.3261, 0.5, 0.2546], ["F", "4o", 0.1595, 0.3058, 0.7756]], "relaxed_in": "r²SCAN", "starting_structure": "a calculated one from the Alexandria database"}, "values": {"neel_temperature_K": null}, "ground_state": {"method": "r²SCAN", "program": "dft", "energy_above_hull_meV_per_atom": 24, "magnetic_order": "antiferromagnetic"}, "notes_on_the_results": {"notes": ["None of the figures below is given as a value, since its spins lie on molecules or small clusters, whose atoms turn together, and the model takes each atom for a spin of its own.", "In this calculation it is an insulator. Its spins are F1 0.49 μB, with what they induce around them.", "The chief couplings in meV, each with the first atom's number of such neighbours and how their spins lie: F1–F1 +359.3 (1 at 1.95 Å, parallel), +2.0 (1 at 3.16 Å, opposed), −1.8 (2 at 5.07 Å, opposed), +0.24 (1 at 5.65 Å, opposed).", "All of one atom's couplings add up to: F1 +362 meV. In such a sum each counts as positive where it favours this order. The model fades them out between 7 and 14 Å, and each sum is of the faded ones, though the chief couplings are given whole. In the model, parallel spins lie 2.3 meV per spin above this order, with the structure held.", "In the model this order is stable against every small turn, so no spiral, canting or other order lies lower.", "In a classical Monte Carlo (UppASD) it is disordered even at a twenty-fifth of the 1400 K of mean field, so no ordering temperature or magnons are given. Its couplings of over a twentieth of the strongest join the spins only into small groups. The Curie–Weiss temperature is +1380 K for these classical spins.", "The remaining notes are on the crystal's structure and ground state.", "The crystal's relaxation began in space group P-1 with 12 atoms in the primitive cell, and ended within 0.03 Å of the higher symmetry of space group P2/m."]}, "run_times": {"this_property": ["r²SCAN single point (24 atoms, 48 k-points, spin-polarised, light settings): 19 s on 16 vCPUs (Intel Xeon).", "r²SCAN single point with exchange couplings (24 atoms, 48 k-points, spin-polarised): 8.2 min on 16 vCPUs (Intel Xeon).", "UppASD, classical Heisenberg Monte Carlo temperature scan with the model's ground state and spin waves (4 spins and 236 couplings per cell, supercells of some thousands of spins): 5 s on 16 vCPUs (AMD EPYC).", "Together these used 2.3 vCPU-hours."]}}